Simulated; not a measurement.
{"formula": "Ta", "space_group": "P4_2/mnm", "property": "relaxed structure and formation energy", "method": {"name": "r²SCAN", "program": "dft", "known_error": "On elements in our tests, it missed measured volumes by 1.5% on average."}, "notes": ["A learned potential took the relaxation's first steps, and DFT finished it. No distortion of lower symmetry was looked for, except any that an order of spins or orbitals brings, so the crystal may be unstable against one.", "The values with spin–orbit coupling rest on a further run, with no atom moved. All the others leave it out.", "The hull is built from a list of measured and predicted phases of these elements, in the same method. Most of those were relaxed by a learned potential and then loosely by DFT, which in a few left the potential's cell as it was.", "In our tests the cohesive energies of 22 transition metals missed by 0.4 eV per atom on average, and a compound carries its elements' errors in proportion.", "The states at the Fermi level are averaged over about 0.1 eV.", "A label such as Ta1 counts that element's sites, in the structure's order.", "The formation energy is relative to bcc Ta."], "values": {"formation_energy_eV_per_atom": -0.01, "energy_above_hull_meV_per_atom": 0, "cohesive_energy_eV_per_atom": 7.97, "band_gap_eV": 0.0, "states_at_fermi_level_per_eV_per_atom": 0.7, "unenhanced_sommerfeld_coefficient_mJ_per_K2_per_mol_of_atoms": 1.64, "density_g_per_cm3": 16.3, "volume_Å3_per_atom": 18.44, "magnetic_order": "none", "formation_energy_with_spin_orbit_eV_per_atom": -0.013, "band_gap_with_spin_orbit_eV": 0.0, "states_at_fermi_level_with_spin_orbit_per_eV_per_atom": 0.71, "dimensions_of_bonding": 3, "is_polar": false, "nearest_neighbours_Å": {"Ta–Ta": 2.64}, "neighbours": {"Ta1": "12 Ta (4 at 2.75, 4 at 2.93 and 4 at 3.05 Å) [icosahedron]", "Ta2": "15 Ta at 2.82 to 3.36 Å", "Ta3": "12 Ta at 2.75 to 3.11 Å [icosahedron]", "Ta4": "14 Ta at 2.71 to 3.27 Å", "Ta5": "14 Ta at 2.64 to 3.36 Å"}}, "measured": ["Measured at an unlisted temperature, in space group P-42_1m: a = 10.201 Å and c = 5.307 Å (Arakcheeva et al., Acta Crystallographica B, 2003; COD 2105715). The relaxed volume is 0.1% larger. The relaxed crystal is more symmetric than the measured one: its cell's shape differs by strains of up to 0.2%, and its atoms are displaced by up to 0.04 Å.", "Measured on Ta (Im-3m): Sommerfeld coefficient 6.2 mJ/(K²·mol of atoms).", "Measured on Ta (bcc, Im-3m): Sommerfeld coefficient 5.9 mJ/(K²·mol of atoms).", "Measured on Ta (Im-3m): Sommerfeld coefficient 5.85 mJ/(K²·mol of atoms).", "Measured on Ta (Im-3m): band gap 0 eV (a metal, no gap).", "Measured on Ta (phase not stated): band gap 0 eV (a metal, no gap).", "Measured on Ta (Im-3m): cohesive energy 8.02 eV per atom (sublimation energy).", "Measured on Ta (Im-3m): cohesive energy 186.8 kcal/mol (298 K).", "Measured: density 16.326 g/cm³ (β).", "Measured on Ta (P-421m): volume 18.41 Å³/atom (diffraction).", "Measured on Ta (P-421m): volume 18.44 Å³/atom (295 K, diffraction)."], "structure": {"cell": {"a": 10.214, "c": 5.301}, "sites": [["Ta", "2a", 0, 0, 0], ["Ta", "4f", 0.3949, 0.3949, 0], ["Ta", "8i", 0.0675, 0.7392, 0], ["Ta", "8i", 0.1282, 0.4654, 0], ["Ta", "8j", 0.181, 0.181, 0.2508]], "relaxed_in": "r²SCAN", "before_relaxation": {"source": "a calculated one from the Materials Project", "space_group": "P4_2/mnm", "cell": {"a": 10.224, "c": 5.303}, "sites": [["Ta", "2a", 0, 0, 0], ["Ta", "4f", 0.395, 0.395, 0], ["Ta", "8i", 0.0676, 0.7393, 0], ["Ta", "8i", 0.1282, 0.4655, 0], ["Ta", "8j", 0.1812, 0.1812, 0.2507]]}}, "notes_on_the_results": {"notes": ["Another structure of this formula, a measured one (COD 2105715) in space group P-42_1m, is level with the crystal, and has nearly the same volume.", "The relaxed crystal is itself among the listed phases, one from the Materials Project, and the Materials Project or the COD lists a sample in its space group.", "No lower state came from starting with parallel spins."]}, "run_times": {"relaxation_and_ground_state": ["r²SCAN single point, 2 runs (30 atoms): 39 s (72 k-points, light settings) and 3.0 min (24 k-points, spin-polarised) on 4 vCPUs (Intel Xeon).", "r²SCAN single point, 2 runs (30 atoms): 24 s (160 k-points) and 39 s (72 k-points, spin-polarised, light settings) on 16 vCPUs.", "r²SCAN relaxation (30 atoms, 72 k-points, 5 steps): 2.0 min on 16 vCPUs (Intel Xeon).", "r²SCAN single point with band energies (30 atoms, 80 k-points, bands at 72 k-points): 95 s on 16 vCPUs (AMD EPYC).", "r²SCAN single point with density of states (30 atoms, 32 k-points, 256-point k-mesh for the density of states): 45 s on 16 vCPUs (AMD EPYC).", "r²SCAN+SOC single point with density of states (30 atoms, 32 k-points, 256-point k-mesh for the density of states): 20 min on 16 vCPUs (AMD EPYC).", "Together these used 7.0 vCPU-hours."]}}